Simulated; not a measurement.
{"formula": "TiWB", "space_group": "Fmmm", "property": "electric field gradients and quadrupole couplings", "method": {"name": "r²SCAN", "program": "dft", "known_error": "In our tests on 74 crystals, 83 quadrupole couplings of various elements lay typically 10% from the measured ones, and within 25% four times in five, though small ones can be far off."}, "notes": ["The gradients are for atoms at rest. Vzz is the tensor's principal value of largest size. A coupling is the size of eQVzz/h, for the isotope's tabulated quadrupole moment Q (Stone, IAEA, INDC(NDS)-0833, 2021).", "Spin–orbit coupling is left out, which can move the gradients at and beside W. In our tests it moved some heavy elements' by next to nothing, and Bi's in Bi₂Se₃ by over half.", "We haven't compared a gradient at W with measurement, so the known error doesn't cover it."], "caution": "Some of these results are doubtful; see the notes after them.", "structure": {"cell": {"a": 4.666, "b": 7.786, "c": 8.068}, "sites": [["Ti", "8h", 0, 0.1688, 0], ["W", "8i", 0, 0, 0.3363], ["B", "8f", 0.25, 0.25, 0.25]], "relaxed_in": "r²SCAN", "starting_structure": "a calculated one from the Alexandria database"}, "values": {"sites": {"Ti": {"Vzz_1e21_V_per_m2": 1.79, "asymmetry": 0.07, "isotope": "49Ti", "quadrupole_coupling_size_MHz": 10.7, "highest_NQR_line_MHz": 2.29}, "W": {"Vzz_1e21_V_per_m2": -3.64, "asymmetry": 0.17}, "B": {"Vzz_1e21_V_per_m2": 1.26, "asymmetry": 0.11, "Vzz_axis": "along a (towards a neighbouring B)", "isotope": "11B", "quadrupole_coupling_size_MHz": 1.24, "highest_NQR_line_MHz": 0.619}}}, "ground_state": {"method": "r²SCAN", "program": "dft", "energy_above_hull_meV_per_atom": 80, "magnetic_order": "none"}, "notes_on_the_results": {"notes": ["By Löwdin's projections, B's p orbital along the axis of Vzz holds 0.75 electrons, and the two across it 1.01 each on average. These counts move charge from anions to cations, so they compare only between sites with like neighbours, and to about 0.03 electron. In our tests such counts followed large changes of a gradient, but not always those of about 10%.", "At Ti and W, a coarser mesh of k-points may change the gradient by up to a quarter, or by 0.04 × 10²¹ V/m² where it is small.", "The remaining notes are on the crystal's structure and ground state.", "Another structure of this formula, one from Alexandria in space group Cmcm, lies 73 meV per atom below the crystal."]}, "run_times": {"this_property": ["r²SCAN single point with electric field gradients, 2 runs (6 atoms): 5 s (14×14×14 k-mesh) and 13 s (5,324 k-points) on 16 vCPUs (AMD EPYC).", "r²SCAN single point (6 atoms, 1,215 k-points): 9 s on 4 vCPUs (AMD EPYC).", "Together these used 5.4 vCPU-minutes."]}}